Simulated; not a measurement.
{"material": "Ta₃B₄ on AlGaN₂(10-10)", "family": "contacts to nitride semiconductors", "design": {"semiconductor": "AlGaN2", "face": "(10-10)", "contact": "Ta3B4"}, "name": "Ta₃B₄ on AlGaN₂(10-10)", "semiconductor": "AlGaN2", "semiconductor_face": "(10-10)", "contact": "Ta3B4", "contact_structure": "relaxed from COD 1511517", "contact_space_group": "Immm", "spin": "none, so any magnetic order is left out", "terminating_element": null, "segregated_element": null, "method": "Periodic cells of alternating semiconductor and contact, each with two interfaces and its own orientation of the contact, which takes the strain. The learned potential PET-MAD chose each cell's endings and arrangement. Our DFT code then relaxed all but the semiconductor's middle in r²SCAN (PAW, 480 eV). A barrier joins r²SCAN's Fermi level to the bulk's HSE06 band edges through the electrostatic potential in that middle, with spin–orbit coupling in the valence edge. It is the named face's, and the interface energy is the mean of that face's and the opposite one's. The interface energy is against the bulk semiconductor and the strained contact, whose strain energy is the learned potential's, at the chemical potentials given, which are in the middle of any range that is left free, and against the pure element for any added atoms. That with no reservoir has each cell at the potentials that favour it least, of those that the two crystals allow with the difference between the two mixed elements held as given. A relaxation has settled once its forces are under 0.12 eV/Å and the next step promises under 0.03 eV, or once they are under 0.35 eV/Å and two steps have gained under 0.03 eV.", "check_against_measurements": {"summary": "This method failed its comparison with measurements on such contacts. Against published electron barriers of 13 contacts on GaN and AlN, it was 1.16 eV off (root mean square), though studies of n-type and p-type layers differ by more than that among themselves. Within one study, the difference between two contacts was 1.00 eV off, which is worse than the 0.42 eV of predicting none. AlGaN₂, BN, most compounds and interface energies are unchecked. That comparison came before the search was made to favour stoichiometric faces, and a rerun of most of its cases was still worse than predicting none. The calculated gaps of GaN and AlN are 3.15 and 5.61 eV, against a measured 3.43 (Liu et al., MRS Proceedings) and 6.02 (Physical Review B 82, 075208, 2010). So these values are this method's, and aren't known to be a real contact's.", "properties": {}}, "notes": ["with one cell, the barrier is that of the arrangement found, and another search could give a different one", "this face is nonpolar, but the ordered crystal's two sides differ, so the barrier is one side's, and is rough, as the potential's slope in the semiconductor's middle is followed in a straight line to the face", "every interface is clean and at 0 K; the search lets the outer 3 to 4 Å of each crystal mix, which for a reactive metal can take up most or all of the contact, as that may be only 11 Å thick", "the search is short and can miss the lowest arrangement, and the barriers have no image lowering or band bending", "the k-mesh is shifted to leave out the zone's centre, so states at a band's very edge aren't sampled; a negative barrier means that the Fermi level lies in the band, and its size is rough", "VASP supplied the band edges' small steps from the k-mesh to the true extrema, and the spin–orbit shift", "the two mixed elements' chemical potentials differ as the energies of formation of AlN and GaN do, or as nearly as the contact allows", "in choosing the cells, any more or less N than a stoichiometric face has was priced at whichever end of the semiconductor's range of chemical potentials favours it least", "AlGaN₂ is an ordered crystal, which stands for the alloy with equal parts"], "electron_barrier_eV": 1.71, "hole_barrier_eV": 2.47, "hse06_band_gap_eV": 4.18, "interface_energy_J_per_m2": 2.45, "interface_energy_with_no_reservoir_J_per_m2": 3.08, "values_are": "means over the cells", "cells_without_a_result": 0, "barrier_standard_error_eV": 0.27, "barrier_standard_error_is": "from the 0.27 eV by which such a contact's cells usually scatter", "chemical_potentials_against_the_elements_eV": {"Al": -2.6, "Ga": -0.65, "N": -0.65, "Ta": -0.96, "B": -0.72}, "cells": [{"contact_face": "(001)", "contact_strains_percent": [3.4, 0.4], "area_angstrom2": 64.1, "formula": "Al32B49Ga36N68Ta42", "electron_barrier_eV": 1.71, "hole_barrier_eV": 2.47, "interface_energy_J_per_m2": 2.45, "rough_electron_barrier_at_the_opposite_face_eV": 1.67, "k_mesh": [4, 4, 1], "largest_force_eV_per_angstrom": 0.1, "relaxation_settled": true, "thickest_mixed_layer_angstrom": 0.0, "contact_atoms": 91, "contact_atoms_over_3.6_angstrom_from_the_semiconductors": 64, "structure_from_the_learned_potential": {"lattice_angstrom": [[6.291, 0.0, 0.0], [0.0, 10.195, 0.0], [1.582, 0.569, 39.447]], "species": ["Ta", "Ta", "Ta", "Ta", "Ta", "Ta", "B", "B", "B", "B", "B", "B", "B", "B", "B", "B", "B", "B", "Ta", "Ta", "Ta", "Ta", "Ta", "Ta", "B", "Ga", "N", "N", "N", "N", "Ga", "Ga", "Ga", "Al", "Al", "N", "N", "N", "Al", "Al", "N", "N", "N", "N", "N", "Ga", "Ga", "Ga", "Ga", "Al", "N", "Al", "N", "Al", "N", "Al", "N", "Ga", "N", "Ga", "N", "Ga", "N", "Ga", "N", "Al", "N", "Al", "N", "Al", "N", "Al", "N", "Ga", "N", "Ga", "N", "Ga", "N", "Ga", "N", "Al", "N", "Al", "N", "Al", "N", "Al", "N", "Ga", "N", "Ga", "N", "Ga", "N", "Ga", "N", "Al", "N", "Al", "N", "Al", "N", "Al", "N", "Ga", "N", "Ga", "N", "Ga", "N", "Ga", "N", "Al", "N", "Al", "N", "Al", "N", "Al", "N", "Ga", "N", "Ga", "N", "Ga", "N", "Ga", "N", "Al", "Al", "N", "N", "N", "N", "Al", "Al", "N", "N", "Ga", "Ga", "Ga", "Ga", "N", "N", "N", "N", "Al", "Al", "N", "N", "Al", "Al", "N", "N", "Ga", "Ga", "Ga", "Ga", "N", "N", "Ta", "Ta", "Ta", "Ta", "Ta", "Ta", "B", "B", "B", "B", "B", "B", "B", "B", "B", "B", "B", "B", "Ta", "Ta", "Ta", "Ta", "Ta", "Ta", "Ta", "Ta", "Ta", "Ta", "Ta", "Ta", "B", "B", "B", "B", "B", "B", "B", "B", "B", "B", "B", "B", "Ta", "Ta", "Ta", "Ta", "Ta", "Ta", "B", "B", "B", "B", "B", "B", "B", "B", "B", "B", "B", "B", "Ta", "Ta", "Ta", "Ta", "Ta", "Ta"], "cartesian_positions_angstrom": [[4.715, 8.272, -14.762], [1.569, 8.284, -14.742], [4.714, 1.549, -14.596], [1.569, 1.551, -14.591], [4.714, 4.857, -14.576], [1.568, 4.865, -14.569], [3.155, 10.001, -14.053], [6.274, 10.002, -14.052], [3.142, 6.578, -13.995], [6.286, 6.579, -13.994], [6.283, 3.201, -13.702], [3.143, 3.201, -13.702], [1.57, 9.98, -13.088], [4.716, 9.934, -13.075], [4.715, 6.614, -13.043], [1.569, 6.637, -13.027], [1.566, 3.19, -12.785], [4.712, 3.21, -12.779], [3.157, 8.308, -12.341], [6.275, 8.309, -12.34], [6.229, 1.217, -11.959], [3.208, 1.215, -11.96], [6.278, 5.158, -11.89], [3.152, 5.164, -11.888], [1.572, 9.791, -11.346], [1.579, 3.03, -10.483], [4.723, 0.966, -10.458], [1.573, 0.717, -10.422], [1.572, 5.373, -10.401], [4.718, 5.425, -10.396], [4.721, 2.977, -10.411], [4.716, 7.457, -10.388], [1.571, 7.424, -10.388], [4.719, 10.251, -8.742], [1.573, 10.204, -8.644], [4.718, 8.32, -8.656], [1.572, 8.286, -8.645], [1.571, 3.197, -8.597], [4.718, 5.108, -8.543], [1.573, 5.085, -8.542], [4.716, 3.243, -8.546], [3.153, 0.559, -7.757], [6.283, 0.559, -7.757], [3.142, 5.705, -7.698], [0.003, 5.704, -7.698], [6.287, 7.672, -7.711], [3.149, 7.672, -7.711], [3.144, 2.509, -7.711], [-0.002, 2.509, -7.711], [3.151, 0.008, -5.905], [3.146, 8.315, -5.904], [3.146, 5.106, -5.881], [3.142, 3.207, -5.914], [-0.004, 0.008, -5.904], [-0.001, 8.315, -5.904], [0.001, 5.106, -5.881], [0.002, 3.207, -5.914], [1.573, 7.647, -4.994], [1.573, 5.681, -4.994], [1.573, 2.55, -4.994], [1.573, 0.584, -4.994], [4.718, 7.647, -4.994], [4.718, 5.681, -4.994], [4.718, 2.55, -4.994], [4.718, 0.584, -4.994], [4.718, 0.012, -3.178], [4.718, 8.314, -3.178], [4.718, 5.109, -3.178], [4.718, 3.217, -3.178], [1.573, 0.012, -3.178], [1.573, 8.314, -3.178], [1.573, 5.109, -3.178], [1.573, 3.217, -3.178], [3.145, 7.647, -2.27], [3.145, 5.681, -2.27], [3.145, 2.55, -2.27], [3.145, 0.584, -2.27], [0.0, 7.647, -2.27], [0.0, 5.681, -2.27], [0.0, 2.55, -2.27], [0.0, 0.584, -2.27], [0.0, 0.012, -0.454], [0.0, 8.314, -0.454], [0.0, 5.109, -0.454], [0.0, 3.217, -0.454], [3.145, 0.012, -0.454], [3.145, 8.314, -0.454], [3.145, 5.109, -0.454], [3.145, 3.217, -0.454], [4.718, 7.647, 0.454], [4.718, 5.681, 0.454], [4.718, 2.55, 0.454], [4.718, 0.584, 0.454], [1.573, 7.647, 0.454], [1.573, 5.681, 0.454], [1.573, 2.55, 0.454], [1.573, 0.584, 0.454], [1.573, 0.012, 2.27], [1.573, 8.314, 2.27], [1.573, 5.109, 2.27], [1.573, 3.217, 2.27], [4.718, 0.012, 2.27], [4.718, 8.314, 2.27], [4.718, 5.109, 2.27], [4.718, 3.217, 2.27], [0.0, 7.647, 3.178], [0.0, 5.681, 3.178], [0.0, 2.55, 3.178], [0.0, 0.584, 3.178], [3.145, 7.647, 3.178], [3.145, 5.681, 3.178], [3.145, 2.55, 3.178], [3.145, 0.584, 3.178], [3.145, 0.012, 4.994], [3.145, 8.314, 4.994], [3.145, 5.109, 4.994], [3.145, 3.217, 4.994], [0.0, 0.012, 4.994], [0.0, 8.314, 4.994], [0.0, 5.109, 4.994], [0.0, 3.217, 4.994], [1.573, 7.659, 5.888], [1.572, 5.69, 5.885], [1.573, 2.536, 5.88], [1.572, 0.579, 5.954], [4.718, 7.659, 5.888], [4.718, 5.69, 5.885], [4.718, 2.536, 5.88], [4.718, 0.579, 5.954], [1.573, 5.096, 7.67], [4.718, 5.096, 7.67], [1.573, 8.334, 7.702], [4.719, 8.333, 7.702], [4.718, 3.195, 7.691], [1.572, 3.195, 7.691], [1.574, 10.213, 7.812], [4.72, 10.213, 7.812], [3.145, 5.71, 8.554], [6.29, 5.71, 8.554], [6.292, 7.666, 8.566], [3.146, 7.666, 8.566], [6.291, 2.509, 8.576], [3.145, 2.509, 8.576], [0.001, 0.561, 8.811], [3.146, 0.561, 8.811], [6.289, 3.312, 10.292], [3.143, 3.312, 10.292], [3.146, 5.174, 10.329], [6.291, 5.174, 10.329], [6.291, 8.225, 10.406], [3.146, 8.225, 10.406], [0.003, 10.132, 10.704], [3.148, 10.132, 10.704], [1.572, 5.602, 11.314], [4.717, 5.602, 11.314], [1.57, 2.975, 11.318], [4.715, 2.974, 11.318], [4.718, 7.603, 11.34], [1.572, 7.603, 11.34], [1.575, 0.28, 11.781], [4.72, 0.28, 11.781], [4.722, 5.499, 13.422], [1.576, 5.499, 13.422], [4.723, 9.071, 13.567], [1.578, 9.071, 13.568], [1.576, 1.853, 13.572], [4.722, 1.853, 13.572], [0.004, 3.755, 14.253], [3.15, 3.755, 14.253], [0.004, 7.179, 14.274], [3.15, 7.179, 14.274], [3.149, 0.358, 14.506], [0.004, 0.358, 14.506], [1.576, 3.768, 15.222], [4.721, 3.768, 15.222], [4.722, 7.161, 15.244], [1.576, 7.161, 15.244], [1.576, 0.349, 15.449], [4.722, 0.349, 15.449], [0.004, 5.459, 16.004], [3.15, 5.459, 16.004], [3.15, 2.107, 16.066], [0.004, 2.107, 16.066], [3.15, 8.812, 16.072], [0.004, 8.812, 16.073], [4.722, 3.776, 17.861], [4.722, 0.37, 17.896], [4.722, 7.142, 17.866], [1.576, 3.776, 17.861], [1.576, 0.37, 17.896], [1.577, 7.142, 17.866], [0.003, 2.078, 18.581], [0.003, 8.852, 18.58], [0.003, 5.453, 18.565], [3.148, 2.078, 18.581], [3.148, 8.852, 18.579], [3.149, 5.453, 18.565], [4.721, 2.083, 19.546], [4.72, 8.848, 19.534], [4.721, 5.45, 19.538], [1.575, 2.083, 19.546], [1.576, 8.848, 19.534], [1.576, 5.45, 19.538], [3.149, 0.38, 20.422], [3.148, 7.134, 20.416], [3.148, 3.769, 20.438], [0.003, 0.38, 20.422], [0.003, 7.134, 20.417], [0.003, 3.769, 20.438], [4.722, 2.089, 21.324], [4.722, 8.853, 21.293], [4.721, 5.442, 21.323], [1.576, 2.089, 21.324], [1.578, 8.853, 21.293], [1.577, 5.442, 21.323], [3.15, 2.082, 22.299], [3.15, 8.856, 22.244], [3.15, 5.449, 22.303], [0.005, 2.082, 22.3], [0.005, 8.856, 22.239], [0.005, 5.449, 22.301], [4.724, 0.378, 22.947], [4.723, 7.142, 22.954], [4.723, 3.768, 23.028], [1.579, 0.378, 22.947], [1.58, 7.142, 22.954], [1.578, 3.768, 23.028]]}, "structure_relaxed_in_r2scan": {"lattice_angstrom": [[6.291, 0.0, 0.0], [0.0, 10.195, 0.0], [1.577, 0.562, 39.449]], "species": ["Ta", "Ta", "Ta", "Ta", "Ta", "Ta", "B", "B", "B", "B", "B", "B", "B", "B", "B", "B", "B", "B", "Ta", "Ta", "Ta", "Ta", "Ta", "Ta", "B", "Ga", "N", "N", "N", "N", "Ga", "Ga", "Ga", "Al", "Al", "N", "N", "N", "Al", "Al", "N", "N", "N", "N", "N", "Ga", "Ga", "Ga", "Ga", "Al", "N", "Al", "N", "Al", "N", "Al", "N", "Ga", "N", "Ga", "N", "Ga", "N", "Ga", "N", "Al", "N", "Al", "N", "Al", "N", "Al", "N", "Ga", "N", "Ga", "N", "Ga", "N", "Ga", "N", "Al", "N", "Al", "N", "Al", "N", "Al", "N", "Ga", "N", "Ga", "N", "Ga", "N", "Ga", "N", "Al", "N", "Al", "N", "Al", "N", "Al", "N", "Ga", "N", "Ga", "N", "Ga", "N", "Ga", "N", "Al", "N", "Al", "N", "Al", "N", "Al", "N", "Ga", "N", "Ga", "N", "Ga", "N", "Ga", "N", "Al", "Al", "N", "N", "N", "N", "Al", "Al", "N", "N", "Ga", "Ga", "Ga", "Ga", "N", "N", "N", "N", "Al", "Al", "N", "N", "Al", "Al", "N", "N", "Ga", "Ga", "Ga", "Ga", "N", "N", "Ta", "Ta", "Ta", "Ta", "Ta", "Ta", "B", "B", "B", "B", "B", "B", "B", "B", "B", "B", "B", "B", "Ta", "Ta", "Ta", "Ta", "Ta", "Ta", "Ta", "Ta", "Ta", "Ta", "Ta", "Ta", "B", "B", "B", "B", "B", "B", "B", "B", "B", "B", "B", "B", "Ta", "Ta", "Ta", "Ta", "Ta", "Ta", "B", "B", "B", "B", "B", "B", "B", "B", "B", "B", "B", "B", "Ta", "Ta", "Ta", "Ta", "Ta", "Ta"], "cartesian_positions_angstrom": [[4.717, 8.273, -14.739], [1.572, 8.294, -14.727], [4.717, 1.541, -14.611], [1.572, 1.548, -14.62], [4.717, 4.888, -14.591], [1.571, 4.888, -14.58], [3.155, 10.011, -14.038], [6.279, 10.011, -14.038], [3.14, 6.593, -13.96], [6.294, 6.593, -13.96], [6.29, 3.2, -13.72], [3.144, 3.2, -13.72], [1.572, 9.994, -13.081], [4.717, 9.955, -13.045], [4.717, 6.605, -13.026], [1.571, 6.639, -13.002], [1.571, 3.194, -12.798], [4.717, 3.232, -12.796], [3.165, 8.327, -12.341], [6.269, 8.327, -12.341], [6.246, 1.232, -11.95], [3.188, 1.232, -11.95], [6.279, 5.132, -11.897], [3.156, 5.132, -11.896], [1.572, 9.783, -11.334], [1.573, 3.057, -10.487], [4.718, 0.959, -10.474], [1.572, 0.744, -10.428], [1.572, 5.359, -10.408], [4.717, 5.399, -10.408], [4.717, 2.974, -10.421], [4.717, 7.444, -10.391], [1.572, 7.431, -10.393], [4.718, 10.251, -8.76], [1.572, 10.212, -8.643], [4.718, 8.32, -8.646], [1.572, 8.292, -8.633], [1.572, 3.204, -8.571], [4.718, 5.098, -8.549], [1.572, 5.081, -8.543], [4.718, 3.241, -8.531], [3.155, 0.563, -7.751], [6.28, 0.563, -7.751], [3.143, 5.708, -7.696], [0.001, 5.708, -7.696], [6.284, 7.674, -7.713], [3.151, 7.674, -7.713], [3.146, 2.511, -7.712], [-0.002, 2.511, -7.712], [3.151, 0.008, -5.912], [3.146, 8.314, -5.896], [3.146, 5.105, -5.889], [3.143, 3.207, -5.904], [-0.006, 0.008, -5.912], [-0.0, 8.314, -5.896], [-0.0, 5.105, -5.889], [0.002, 3.207, -5.904], [1.573, 7.647, -4.994], [1.573, 5.681, -4.994], [1.573, 2.55, -4.994], [1.573, 0.584, -4.994], [4.718, 7.647, -4.994], [4.718, 5.681, -4.994], [4.718, 2.55, -4.994], [4.718, 0.584, -4.994], [4.718, 0.012, -3.178], [4.718, 8.314, -3.178], [4.718, 5.109, -3.178], [4.718, 3.217, -3.178], [1.573, 0.012, -3.178], [1.573, 8.314, -3.178], [1.573, 5.109, -3.178], [1.573, 3.217, -3.178], [3.145, 7.647, -2.27], [3.145, 5.681, -2.27], [3.145, 2.55, -2.27], [3.145, 0.584, -2.27], [0.0, 7.647, -2.27], [0.0, 5.681, -2.27], [0.0, 2.55, -2.27], [0.0, 0.584, -2.27], [0.0, 0.012, -0.454], [0.0, 8.314, -0.454], [0.0, 5.109, -0.454], [0.0, 3.217, -0.454], [3.145, 0.012, -0.454], [3.145, 8.314, -0.454], [3.145, 5.109, -0.454], [3.145, 3.217, -0.454], [4.718, 7.647, 0.454], [4.718, 5.681, 0.454], [4.718, 2.55, 0.454], [4.718, 0.584, 0.454], [1.573, 7.647, 0.454], [1.573, 5.681, 0.454], [1.573, 2.55, 0.454], [1.573, 0.584, 0.454], [1.573, 0.012, 2.27], [1.573, 8.314, 2.27], [1.573, 5.109, 2.27], [1.573, 3.217, 2.27], [4.718, 0.012, 2.27], [4.718, 8.314, 2.27], [4.718, 5.109, 2.27], [4.718, 3.217, 2.27], [0.0, 7.647, 3.178], [0.0, 5.681, 3.178], [0.0, 2.55, 3.178], [0.0, 0.584, 3.178], [3.145, 7.647, 3.178], [3.145, 5.681, 3.178], [3.145, 2.55, 3.178], [3.145, 0.584, 3.178], [3.145, 0.012, 4.994], [3.145, 8.314, 4.994], [3.145, 5.109, 4.994], [3.145, 3.217, 4.994], [0.0, 0.012, 4.994], [0.0, 8.314, 4.994], [0.0, 5.109, 4.994], [0.0, 3.217, 4.994], [1.573, 7.657, 5.893], [1.573, 5.69, 5.881], [1.573, 2.536, 5.886], [1.573, 0.579, 5.947], [4.718, 7.657, 5.893], [4.718, 5.69, 5.881], [4.718, 2.536, 5.886], [4.718, 0.579, 5.947], [1.573, 5.092, 7.671], [4.718, 5.092, 7.671], [1.573, 8.328, 7.7], [4.719, 8.328, 7.7], [4.718, 3.193, 7.692], [1.573, 3.193, 7.692], [1.573, 10.208, 7.808], [4.718, 10.208, 7.808], [3.146, 5.708, 8.544], [6.291, 5.708, 8.544], [6.291, 7.662, 8.58], [3.146, 7.662, 8.579], [6.291, 2.513, 8.593], [3.146, 2.513, 8.593], [0.0, 0.562, 8.792], [3.146, 0.562, 8.792], [6.291, 3.317, 10.305], [3.146, 3.317, 10.305], [3.146, 5.177, 10.328], [6.291, 5.177, 10.328], [6.291, 8.222, 10.405], [3.146, 8.222, 10.404], [0.001, 10.119, 10.694], [3.146, 10.119, 10.694], [1.574, 5.602, 11.289], [4.718, 5.602, 11.289], [1.572, 3.02, 11.346], [4.718, 3.02, 11.346], [4.718, 7.609, 11.368], [1.574, 7.609, 11.368], [1.574, 0.256, 11.779], [4.72, 0.256, 11.779], [4.724, 5.518, 13.39], [1.571, 5.518, 13.39], [4.716, 9.087, 13.553], [1.58, 9.087, 13.554], [1.575, 1.853, 13.571], [4.721, 1.853, 13.571], [0.002, 3.771, 14.277], [3.148, 3.773, 14.276], [0.002, 7.18, 14.304], [3.148, 7.182, 14.304], [3.148, 0.372, 14.492], [0.002, 0.37, 14.492], [1.576, 3.784, 15.202], [4.72, 3.785, 15.202], [4.721, 7.173, 15.242], [1.575, 7.173, 15.242], [1.576, 0.357, 15.429], [4.72, 0.357, 15.429], [0.003, 5.462, 16.025], [3.148, 5.467, 16.023], [3.148, 2.132, 16.083], [0.003, 2.131, 16.079], [3.148, 8.811, 16.092], [0.003, 8.812, 16.092], [4.72, 3.772, 17.879], [4.721, 0.372, 17.904], [4.72, 7.156, 17.878], [1.576, 3.772, 17.879], [1.575, 0.372, 17.904], [1.576, 7.156, 17.878], [0.003, 2.076, 18.581], [0.003, 8.863, 18.579], [0.003, 5.462, 18.553], [3.148, 2.075, 18.579], [3.148, 8.863, 18.575], [3.148, 5.462, 18.555], [4.72, 2.081, 19.544], [4.721, 8.856, 19.536], [4.721, 5.462, 19.533], [1.576, 2.081, 19.544], [1.575, 8.856, 19.536], [1.576, 5.462, 19.533], [3.148, 0.378, 20.428], [3.148, 7.152, 20.42], [3.148, 3.773, 20.436], [0.003, 0.382, 20.426], [0.003, 7.153, 20.419], [0.003, 3.766, 20.435], [4.722, 2.088, 21.329], [4.72, 8.863, 21.312], [4.721, 5.449, 21.325], [1.574, 2.088, 21.329], [1.576, 8.863, 21.312], [1.576, 5.449, 21.325], [3.148, 2.083, 22.304], [3.148, 8.864, 22.266], [3.148, 5.45, 22.309], [0.003, 2.081, 22.298], [0.003, 8.863, 22.262], [0.003, 5.448, 22.306], [4.719, 0.389, 22.957], [4.721, 7.137, 22.961], [4.72, 3.771, 23.021], [1.577, 0.389, 22.957], [1.576, 7.137, 22.961], [1.576, 3.771, 23.021]]}}], "notes_on_the_results": {"notes": ["the search could add or remove atoms at the chemical potentials given, as if from a reservoir, and the interface energy includes what that gained; had the two crystals been their only source, with pure elements left over or the alloy's proportions shifted, the same cells would give 3.08 J/m², or less if those elements reacted in turn"]}, "run_times": ["structure search with the learned potential PET-MAD (227 atoms): 1,136 s on 16 vCPUs (AMD EPYC).", "r²SCAN relaxation in our DFT code (227 atoms): 207 s on 16 vCPUs (AMD EPYC).", "r²SCAN single point in our DFT code (227 atoms): 2,332 s on 16 vCPUs (Intel Xeon)."]}